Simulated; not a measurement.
{"series": "Zr adatoms on bare faces of compounds and semiconductors", "what_changes": "the substrate", "about": "These values are gathered from the members' own records, and the series may have further members that aren't given here. A pair of members is compared in the methods that have both. The methods disagree on it if two put it in opposite orders, each by more than any stated margin, and it's otherwise too close to tell if one is within that margin. Signs are counted likewise. A percentage is null where the mean size is within the margin. Agreement between methods doesn't show that they're right.", "quantities": [{"quantity": "barrier for hopping, in the easiest direction, in eV", "methods_and_checks": ["Plane-wave PAW in the DFT code. Sites and paths were searched on a learned potential that was corrected to each member's first method, and were converged in every semilocal one, while any hybrid's values are single points. A barrier for hopping is the highest saddle on the lowest route that was found from the adatom's lowest site to a copy of it, less that site's energy. On flat faces, mostly of metals, r²SCAN+rVV10's barriers have a median error of 26% against 87 measurements, which misses our mark of 20%. Only 9 of them weren't on metals."], "members": [{"member": "bare AlN(10-10)", "note": "Its own record lists a doubt.", "r²SCAN+rVV10": 0.93, "rev-vdW-DF2": 1.018, "PBEsol": 1.157, "HSE06": 0.891}, {"member": "bare CoSi₂(111), ending in a Si–Co–Si trilayer", "r²SCAN+rVV10": 1.655, "rev-vdW-DF2": 1.482, "RPBE": 1.559}, {"member": "bare GaAs(110)", "note": "Its own record lists a doubt.", "r²SCAN+rVV10": 1.276, "rev-vdW-DF2": 1.101, "PBEsol": 1.15, "HSE06": 1.278}, {"member": "bare GaN(10-10)", "note": "Its own record lists a doubt, and the adatom is only metastable on the surface. A rearranged structure has an adsorption energy of -7.21 eV in r²SCAN+rVV10.", "r²SCAN+rVV10": 1.291, "rev-vdW-DF2": 1.619, "PBEsol": 1.703, "HSE06": 1.284}, {"member": "bare MgO(100)", "note": "Its own record lists a doubt.", "r²SCAN+rVV10": 0.651, "rev-vdW-DF2": 0.657, "PBEsol": 0.7, "HSE06": 0.662}, {"member": "bare NiAl(110)", "r²SCAN+rVV10": 0.407, "rev-vdW-DF2": 0.483, "RPBE": 0.398}, {"member": "bare RuAl(110)", "note": "Its own record lists a doubt.", "rev-vdW-DF2": 1.185, "r²SCAN+rVV10": 1.16, "RPBE": 1.097}, {"member": "bare Si(100), with buckled dimers (p(2×2))", "note": "Its own record lists a doubt.", "r²SCAN+rVV10": 1.854, "rev-vdW-DF2": 1.846, "PBEsol": 1.918, "HSE06": 1.877}, {"member": "bare TaC(100)", "r²SCAN+rVV10": 0.19, "rev-vdW-DF2": 0.112, "RPBE": 0.106}, {"member": "bare TiC(100)", "r²SCAN+rVV10": 0.52, "rev-vdW-DF2": 0.534, "RPBE": 0.571}, {"member": "bare TiN(100)", "note": "Its own record lists a doubt.", "r²SCAN+rVV10": 0.273, "rev-vdW-DF2": 0.179, "RPBE": 0.187}, {"member": "bare TiN(111), ending in Ti", "note": "Its own record lists a doubt.", "r²SCAN+rVV10": 0.139, "RPBE": 0.125}, {"member": "bare ZrN(100)", "note": "Its own record lists a doubt.", "r²SCAN+rVV10": 1.016, "rev-vdW-DF2": 0.76, "RPBE": 0.864}, {"member": "bare anatase TiO₂(101)", "note": "Its own record lists a doubt, and the adatom is only metastable on the surface. A rearranged structure has an adsorption energy of -7.69 eV in r²SCAN+rVV10.", "r²SCAN+rVV10": 1.935, "rev-vdW-DF2": 1.743, "PBEsol": 1.803, "HSE06": 1.568}, {"member": "bare tetragonal W₂N(001), of the β-Mo₂N type", "note": "Its own record lists a doubt.", "rev-vdW-DF2": 0.94, "r²SCAN+rVV10": 1.087, "RPBE": 0.95}, {"member": "bare α-quartz SiO₂(0001), closed by siloxane bridges", "note": "Its own record lists a doubt.", "r²SCAN+rVV10": 0.132, "rev-vdW-DF2": 0.192, "PBEsol": 0.185, "HSE06": 0.016}, {"member": "bare β-Mo₂N(001)", "note": "Its own record lists a doubt.", "rev-vdW-DF2": 0.637, "r²SCAN+rVV10": 0.786, "RPBE": 0.646}, {"member": "bare β-Si₃N₄(0001)", "note": "Its own record lists a doubt.", "r²SCAN+rVV10": 2.876, "rev-vdW-DF2": 2.791, "PBEsol": 3.164, "HSE06": 3.088}, {"member": "bare θ-TaN(0001), ending in Ta", "note": "Its own record lists a doubt.", "rev-vdW-DF2": 0.197, "r²SCAN+rVV10": 0.224, "RPBE": 0.203}], "agreement": {"margin": 0.02, "all methods": {"on_each_member's_sign": {"agree": 18, "disagree": 0, "too_close_to_tell": 1}, "on_each_pair's_order": {"agree": 150, "disagree": 6, "too_close_to_tell": 7}}, "rev-vdW-DF2 against r²SCAN+rVV10": {"on_each_member's_sign": {"agree": 18, "disagree": 0}, "on_each_pair's_order": {"agree": 142, "disagree": 6, "too_close_to_tell": 5}, "mean_difference": -0.0437, "mean_absolute_difference_as_percent_of_the_mean_size": 10.8, "mean_absolute_difference_in_changes_between_members_as_percent_of_their_mean_size": 18.6}, "RPBE against r²SCAN+rVV10": {"on_each_member's_sign": {"agree": 11, "disagree": 0}, "on_each_pair's_order": {"agree": 53, "disagree": 0, "too_close_to_tell": 2}, "mean_difference": -0.0683, "mean_absolute_difference_as_percent_of_the_mean_size": 11.4, "mean_absolute_difference_in_changes_between_members_as_percent_of_their_mean_size": 13.1}, "PBEsol against r²SCAN+rVV10": {"on_each_member's_sign": {"agree": 8, "disagree": 0}, "on_each_pair's_order": {"agree": 25, "disagree": 1, "too_close_to_tell": 2}, "mean_difference": 0.104, "mean_absolute_difference_as_percent_of_the_mean_size": 12.3, "mean_absolute_difference_in_changes_between_members_as_percent_of_their_mean_size": 22.6}, "HSE06 against r²SCAN+rVV10": {"on_each_member's_sign": {"agree": 7, "disagree": 0, "too_close_to_tell": 1}, "on_each_pair's_order": {"agree": 26, "disagree": 1, "too_close_to_tell": 1}, "mean_difference": -0.0351, "mean_absolute_difference_as_percent_of_the_mean_size": 7.1, "mean_absolute_difference_in_changes_between_members_as_percent_of_their_mean_size": 17.3}}}, {"quantity": "barrier for hopping, in any other direction, in eV", "methods_and_checks": ["Plane-wave PAW in the DFT code. Sites and paths were searched on a learned potential that was corrected to each member's first method, and were converged in every semilocal one, while any hybrid's values are single points. A barrier for hopping is the highest saddle on the lowest route that was found from the adatom's lowest site to a copy of it, less that site's energy. On flat faces, mostly of metals, r²SCAN+rVV10's barriers have a median error of 26% against 87 measurements, which misses our mark of 20%. Only 9 of them weren't on metals."], "members": [{"member": "bare AlN(10-10)", "note": "Its own record lists a doubt.", "r²SCAN+rVV10": 2.786, "rev-vdW-DF2": 3.131, "PBEsol": 3.271, "HSE06": 2.819}, {"member": "bare GaN(10-10)", "note": "Its own record lists a doubt, and the adatom is only metastable on the surface. A rearranged structure has an adsorption energy of -7.21 eV in r²SCAN+rVV10.", "r²SCAN+rVV10": 3.511, "rev-vdW-DF2": 3.96, "PBEsol": 3.895, "HSE06": 3.584}, {"member": "bare NiAl(110)", "r²SCAN+rVV10": 0.779, "rev-vdW-DF2": 0.802, "RPBE": 0.695}, {"member": "bare RuAl(110)", "note": "Its own record lists a doubt.", "rev-vdW-DF2": 1.205, "r²SCAN+rVV10": 1.172, "RPBE": 1.125}, {"member": "bare α-quartz SiO₂(0001), closed by siloxane bridges", "note": "Its own record lists a doubt.", "r²SCAN+rVV10": 0.155, "rev-vdW-DF2": 0.217, "PBEsol": 0.208, "HSE06": 0.043}], "agreement": {"margin": 0.02, "all methods": {"on_each_member's_sign": {"agree": 5, "disagree": 0}, "on_each_pair's_order": {"agree": 10, "disagree": 0}}, "rev-vdW-DF2 against r²SCAN+rVV10": {"on_each_member's_sign": {"agree": 5, "disagree": 0}, "on_each_pair's_order": {"agree": 10, "disagree": 0}, "mean_difference": 0.182, "mean_absolute_difference_as_percent_of_the_mean_size": 10.9, "mean_absolute_difference_in_changes_between_members_as_percent_of_their_mean_size": 13.4}, "PBEsol against r²SCAN+rVV10": {"on_each_member's_sign": {"agree": 3, "disagree": 0}, "on_each_pair's_order": {"agree": 3, "disagree": 0}, "mean_difference": 0.307, "mean_absolute_difference_as_percent_of_the_mean_size": 14.3, "mean_absolute_difference_in_changes_between_members_as_percent_of_their_mean_size": 12.9}, "HSE06 against r²SCAN+rVV10": {"on_each_member's_sign": {"agree": 3, "disagree": 0}, "on_each_pair's_order": {"agree": 3, "disagree": 0}, "mean_difference": -0.002, "mean_absolute_difference_as_percent_of_the_mean_size": 3.4, "mean_absolute_difference_in_changes_between_members_as_percent_of_their_mean_size": 5.5}, "RPBE against r²SCAN+rVV10": {"on_each_member's_sign": {"agree": 2, "disagree": 0}, "on_each_pair's_order": {"agree": 1, "disagree": 0}, "mean_difference": -0.0655, "mean_absolute_difference_as_percent_of_the_mean_size": 6.7, "mean_absolute_difference_in_changes_between_members_as_percent_of_their_mean_size": 9.4}}}, {"quantity": "adsorption energy, in eV", "methods_and_checks": ["Plane-wave PAW in the DFT code. Sites and paths were searched on a learned potential that was corrected to each member's first method, and were converged in every semilocal one, while any hybrid's values are single points. An adsorption energy is from the clean slab and the free atom, and is negative where the atom binds. Against 26 measured adsorption energies of metal atoms, nearly all on metals, r²SCAN+rVV10's median error is 26% (0.53 eV; always guessing the measured median gives 15%), and it binds too strongly in 21. That misses our mark of 10%."], "members": [{"member": "bare AlN(10-10)", "note": "Its own record lists a doubt.", "r²SCAN+rVV10": -4.52, "rev-vdW-DF2": -4.859, "PBEsol": -5.188, "HSE06+D3(BJ)": -4.717}, {"member": "bare CoSi₂(111), ending in a Si–Co–Si trilayer", "r²SCAN+rVV10": -7.626, "rev-vdW-DF2": -7.512, "RPBE": -6.883}, {"member": "bare GaAs(110)", "note": "Its own record lists a doubt.", "r²SCAN+rVV10": -5.046, "rev-vdW-DF2": -5.483, "PBEsol": -5.85, "HSE06+D3(BJ)": -5.307}, {"member": "bare GaN(10-10)", "note": "Its own record lists a doubt, and the adatom is only metastable on the surface. A rearranged structure has an adsorption energy of -7.21 eV in r²SCAN+rVV10.", "r²SCAN+rVV10": -5.425, "rev-vdW-DF2": -6.035, "PBEsol": -6.144, "HSE06+D3(BJ)": -5.579}, {"member": "bare Ge(100), with buckled dimers (p(2×2))", "note": "Its own record lists a doubt.", "r²SCAN+rVV10": -6.162, "rev-vdW-DF2": -6.309, "PBEsol": -6.818, "HSE06+D3(BJ)": -6.219}, {"member": "bare InAs(110)", "note": "Its own record lists a doubt, and the adatom is only metastable on the surface. A rearranged structure has an adsorption energy of -5.22 eV in r²SCAN+rVV10.", "r²SCAN+rVV10": -4.88, "rev-vdW-DF2": -5.496, "PBEsol": -5.702, "HSE06+D3(BJ)": -5.101}, {"member": "bare InP(110)", "note": "Its own record lists a doubt, and the adatom is only metastable on the surface. A rearranged structure has an adsorption energy of -5.40 eV in r²SCAN+rVV10.", "r²SCAN+rVV10": -4.564, "rev-vdW-DF2": -5.078, "PBEsol": -5.535, "HSE06+D3(BJ)": -4.784}, {"member": "bare MgO(100)", "note": "Its own record lists a doubt.", "r²SCAN+rVV10": -1.865, "rev-vdW-DF2": -2.059, "PBEsol": -2.246, "HSE06+D3(BJ)": -2.176}, {"member": "bare NiAl(110)", "r²SCAN+rVV10": -4.811, "rev-vdW-DF2": -5.094, "RPBE": -4.396}, {"member": "bare NiSi(010), in the setting Pnma, whose b is the shortest axis", "note": "Its own record lists a doubt, and the adatom is only metastable on the surface. A rearranged structure has an adsorption energy of -7.19 eV in r²SCAN+rVV10.", "r²SCAN+rVV10": -6.828, "rev-vdW-DF2": -7.035, "RPBE": -6.384}, {"member": "bare RuAl(110)", "note": "Its own record lists a doubt.", "rev-vdW-DF2": -7.038, "r²SCAN+rVV10": -6.696, "RPBE": -6.214}, {"member": "bare Si(100), with buckled dimers (p(2×2))", "note": "Its own record lists a doubt.", "r²SCAN+rVV10": -6.273, "rev-vdW-DF2": -6.423, "PBEsol": -6.913, "HSE06+D3(BJ)": -6.341}, {"member": "bare TaC(100)", "r²SCAN+rVV10": -4.426, "rev-vdW-DF2": -4.863, "RPBE": -4.039}, {"member": "bare TiC(100)", "r²SCAN+rVV10": -4.61, "rev-vdW-DF2": -4.989, "RPBE": -4.239}, {"member": "bare TiN(100)", "note": "Its own record lists a doubt.", "r²SCAN+rVV10": -3.481, "rev-vdW-DF2": -3.974, "RPBE": -3.026}, {"member": "bare TiN(111), ending in Ti", "note": "Its own record lists a doubt.", "rev-vdW-DF2": -5.567, "r²SCAN+rVV10": -5.428, "RPBE": -4.995}, {"member": "bare ZrN(100)", "note": "Its own record lists a doubt.", "r²SCAN+rVV10": -3.917, "rev-vdW-DF2": -4.236, "RPBE": -3.423}, {"member": "bare anatase TiO₂(101)", "note": "Its own record lists a doubt, and the adatom is only metastable on the surface. A rearranged structure has an adsorption energy of -7.69 eV in r²SCAN+rVV10.", "r²SCAN+rVV10": -6.169, "rev-vdW-DF2": -6.617, "PBEsol": -7.054, "HSE06+D3(BJ)": -5.618}, {"member": "bare cubic TaN(100), distorted", "note": "Its own record lists a doubt, and the adatom is only metastable on the surface. A rearranged structure has an adsorption energy of -5.38 eV in rev-vdW-DF2.", "rev-vdW-DF2": -4.919}, {"member": "bare monoclinic HfO₂(-111)", "note": "Its own record lists a doubt, and the adatom is only metastable on the surface. A rearranged structure has an adsorption energy of -3.96 eV in r²SCAN+rVV10.", "r²SCAN+rVV10": -3.62, "HSE06+D3(BJ)": -3.853}, {"member": "bare monoclinic ZrO₂(-111)", "note": "Its own record lists a doubt, and the adatom is only metastable on the surface. A rearranged structure has an adsorption energy of -4.01 eV in r²SCAN+rVV10.", "r²SCAN+rVV10": -3.818, "HSE06+D3(BJ)": -4.089}, {"member": "bare tetragonal W₂N(001), of the β-Mo₂N type", "note": "Its own record lists a doubt.", "rev-vdW-DF2": -6.257, "r²SCAN+rVV10": -6.043, "RPBE": -5.398}, {"member": "bare wurtzite ZnO(10-10)", "note": "Its own record lists a doubt, and the adatom is only metastable on the surface. A rearranged structure has an adsorption energy of -7.49 eV in r²SCAN+rVV10.", "r²SCAN+rVV10": -5.068, "rev-vdW-DF2": -5.83, "PBEsol": -5.932, "HSE06+D3(BJ)": -4.964}, {"member": "bare α-Al₂O₃(0001)", "note": "Its own record lists a doubt, and the adatom is only metastable on the surface. A rearranged structure has an adsorption energy of -4.30 eV in r²SCAN+rVV10.", "r²SCAN+rVV10": -4.114, "rev-vdW-DF2": -4.542, "PBEsol": -4.715, "HSE06+D3(BJ)": -4.359}, {"member": "bare α-quartz SiO₂(0001), closed by siloxane bridges", "note": "Its own record lists a doubt.", "r²SCAN+rVV10": -0.445, "rev-vdW-DF2": -0.464, "PBEsol": -0.491, "HSE06+D3(BJ)": -0.492}, {"member": "bare β-Mo₂N(001)", "note": "Its own record lists a doubt.", "rev-vdW-DF2": -5.796, "r²SCAN+rVV10": -5.444, "RPBE": -4.856}, {"member": "bare β-Si₃N₄(0001)", "note": "Its own record lists a doubt.", "r²SCAN+rVV10": -8.28, "rev-vdW-DF2": -8.664, "PBEsol": -9.186, "HSE06+D3(BJ)": -8.754}, {"member": "bare θ-TaN(0001), ending in Ta", "note": "Its own record lists a doubt.", "rev-vdW-DF2": -6.253, "r²SCAN+rVV10": -6.283, "RPBE": -5.698}], "agreement": {"margin": 0.02, "all methods": {"on_each_member's_sign": {"agree": 27, "disagree": 0}, "on_each_pair's_order": {"agree": 309, "disagree": 10, "too_close_to_tell": 8}}, "rev-vdW-DF2 against r²SCAN+rVV10": {"on_each_member's_sign": {"agree": 25, "disagree": 0}, "on_each_pair's_order": {"agree": 284, "disagree": 6, "too_close_to_tell": 10}, "mean_difference": -0.323, "mean_absolute_difference_as_percent_of_the_mean_size": 6.5, "mean_absolute_difference_in_changes_between_members_as_percent_of_their_mean_size": 13.1}, "HSE06+D3(BJ) against r²SCAN+rVV10": {"on_each_member's_sign": {"agree": 15, "disagree": 0}, "on_each_pair's_order": {"agree": 102, "disagree": 2, "too_close_to_tell": 1}, "mean_difference": -0.14, "mean_absolute_difference_as_percent_of_the_mean_size": 4.9, "mean_absolute_difference_in_changes_between_members_as_percent_of_their_mean_size": 11.3}, "PBEsol against r²SCAN+rVV10": {"on_each_member's_sign": {"agree": 13, "disagree": 0}, "on_each_pair's_order": {"agree": 76, "disagree": 1, "too_close_to_tell": 1}, "mean_difference": -0.689, "mean_absolute_difference_as_percent_of_the_mean_size": 14.3, "mean_absolute_difference_in_changes_between_members_as_percent_of_their_mean_size": 12.4}, "RPBE against r²SCAN+rVV10": {"on_each_member's_sign": {"agree": 12, "disagree": 0}, "on_each_pair's_order": {"agree": 65, "disagree": 0, "too_close_to_tell": 1}, "mean_difference": 0.504, "mean_absolute_difference_as_percent_of_the_mean_size": 9.2, "mean_absolute_difference_in_changes_between_members_as_percent_of_their_mean_size": 8.6}}}]}